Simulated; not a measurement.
{"formula": "Pd8Cu2Te", "space_group": "C2/m", "property": "relaxed structure and formation energy", "method": {"name": "r²SCAN", "program": "dft", "known_error": "On alloys and other crystals with few anions or none in our tests, it missed measured formation enthalpies by 0.05 eV per atom and volumes by 1.5% on average. Its competing phases and elements may have used any of our builds. Put on one zero, their energies agreed within 0.13 meV per atom in nine of ten, but about one magnetic run in fifty ended in another state."}, "notes": ["A learned potential took the relaxation's first steps, and DFT finished it. No distortion of lower symmetry was looked for, except any that an order of spins or orbitals brings, so the crystal may be unstable against one.", "The values with spin–orbit coupling rest on a further run, with no atom moved. All the others leave it out.", "The hull is built from a list of measured and predicted phases of these elements, in the same method. Most of those were relaxed by a learned potential and then loosely by DFT, which in a few left the potential's cell as it was.", "In our tests the cohesive energies of 22 transition metals missed by 0.4 eV per atom on average, and a compound carries its elements' errors in proportion.", "The states at the Fermi level are averaged over about 0.1 eV.", "A label such as Pd1 counts that element's sites, in the structure's order.", "The formation energy is relative to fcc Pd (ferromagnetic in r²SCAN, unlike the real metal; the moments lower that metal by about 10 meV per Pd atom), fcc Cu and trigonal Te.", "Our list of phases has no other structure of this formula, so none was compared."], "structure": {"cell": {"a": 13.86, "b": 4.061, "c": 6.031, "beta": 104.52}, "sites": [["Pd", "4i", 0.0977, 0, 0.4632], ["Pd", "4i", 0.1809, 0, 0.9211], ["Pd", "4i", 0.3488, 0, 0.7884], ["Pd", "4i", 0.4546, 0, 0.2673], ["Cu", "4i", 0.2751, 0, 0.3574], ["Te", "2a", 0, 0, 0]], "relaxed_in": "r²SCAN", "before_relaxation": {"source": "a calculated one from the Alexandria database", "space_group": "C2/m", "cell": {"a": 14.051, "b": 4.09, "c": 6.102, "beta": 104.43}, "sites": [["Pd", "4i", 0.097, 0, 0.4617], ["Pd", "4i", 0.1811, 0, 0.9199], ["Pd", "4i", 0.3501, 0, 0.7912], ["Pd", "4i", 0.4543, 0, 0.2679], ["Cu", "4i", 0.2747, 0, 0.3586], ["Te", "2a", 0, 0, 0]]}}, "values": {"formation_energy_eV_per_atom": -0.136, "energy_above_hull_meV_per_atom": 23, "cohesive_energy_eV_per_atom": 4.03, "band_gap_eV": 0.0, "states_at_fermi_level_per_eV_per_atom": 0.51, "unenhanced_sommerfeld_coefficient_mJ_per_K2_per_mol_of_atoms": 1.21, "density_g_per_cm3": 11.18, "volume_Å3_per_atom": 14.94, "magnetic_order": "none", "formation_energy_with_spin_orbit_eV_per_atom": -0.131, "band_gap_with_spin_orbit_eV": 0.0, "states_at_fermi_level_with_spin_orbit_per_eV_per_atom": 0.51, "dimensions_of_bonding": 3, "is_polar": false, "nearest_neighbours_Å": {"Pd–Cu": 2.54, "Pd–Te": 2.67}, "neighbours": {"Pd1": "3 Cu (1 at 2.69 and 2 at 2.73 Å), 8 Pd at 2.71 to 2.88 Å and 1 Te at 2.78 Å", "Pd2": "3 Cu (1 at 2.63 and 2 at 2.80 Å), 8 Pd at 2.64 to 2.81 Å and 1 Te at 2.67 Å", "Pd3": "3 Cu (1 at 2.54 and 2 at 2.66 Å), 7 Pd at 2.64 to 2.89 Å and 2 Te at 2.97 Å", "Pd4": "1 Cu at 2.68 Å, 2 Te at 2.76 Å and 9 Pd at 2.77 to 2.89 Å", "Cu": "10 Pd at 2.54 to 2.80 Å and 2 Cu at 2.86 Å [cuboctahedron]", "Te": "12 Pd at 2.67 to 2.97 Å [TePd₁₂ cuboctahedron]"}, "lowest_mixture_of_other_formulas": [{"formula": "Pd5Te", "space_group": "C2/m", "share_of_atoms": 0.545, "formation_energy_eV_per_atom": -0.208, "structure_is_by_analogy": true}, {"formula": "PdCu", "space_group": "Pm-3m", "share_of_atoms": 0.364, "formation_energy_eV_per_atom": -0.124, "structure_is_from": "the Materials Project"}, {"formula": "Pd", "share_of_atoms": 0.091}], "energy_above_that_mixture_meV_per_atom": 23}, "notes_on_the_results": {"notes": ["The relaxed crystal is itself among the listed phases, one from Alexandria.", "No lower state came from starting with parallel spins."]}, "run_times": {"relaxation_and_ground_state": ["The learned potential PET-MAD, first guess at the structure, which DFT may not use (11 atoms): 12 s on 4 vCPUs (AMD EPYC).", "r²SCAN single point, 2 runs (11 atoms): 15 s (200 k-points, light settings) and 19 s (72 k-points, spin-polarised) on 4 vCPUs (AMD EPYC).", "r²SCAN single point, 3 runs (11 atoms): from 10 s (200 k-points, spin-polarised, light settings) to 15 s (600 k-points) on 16 vCPUs (AMD EPYC), summing to 36 s.", "r²SCAN relaxation (11 atoms, 240 k-points, 4 steps): 14 s on 16 vCPUs (AMD EPYC).", "r²SCAN single point with band energies (11 atoms, 315 k-points, bands at 398 k-points): 19 s on 16 vCPUs (AMD EPYC).", "r²SCAN single point with density of states (11 atoms, 135 k-points, 1,080-point k-mesh for the density of states): 15 s on 16 vCPUs (AMD EPYC).", "r²SCAN+SOC single point with density of states (11 atoms, 135 k-points, 1,080-point k-mesh for the density of states): 74 s on 16 vCPUs (AMD EPYC).", "Together these used 45 vCPU-minutes."]}}